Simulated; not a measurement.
{"material": "Cu(111) on ThO₂(110) (fluorite structure)", "family": "metal films on oxides and halides", "design": {"metal": "Cu(111)", "substrate": "ThO2(110)"}, "interface": "Cu(111) on ThO₂(110) (fluorite structure)", "metal_structure": "fcc", "model": "A clean film on a clean face, at 0 K. It is strained to a common cell with at least six of its atoms to a layer, and never to a smaller one or a multiple of that, even where the two lattices match, so it usually meets the face at many different sites. The work of adhesion is the work to part them, or twice the metal's surface energy if that is less. The contact angle follows from it by the Young–Dupré equation.", "method": "r²SCAN+rVV10 with PAW at 450 eV, in the DFT code. The learned potential PET-MAD searched for the face's reconstruction and the film's placing, and DFT relaxed the lowest that it found, with the ceramic's lower half held and the film's outer layers rigid. There is no dipole correction. Each material's crystal and surface energy, and an insulator's band edges, were calculated once beforehand, and aren't among this design's timed runs.", "check_against_measurements": {"summary": "The work of adhesion was compared with published wetting, mostly read at second hand (Harding 1970, Ogino 1973, Li 1992, Gladkikh 2015, and others). Nearly all is of liquid drops, whose works were divided by 0.78, the median ratio of the liquids' measured tensions to the calculated surface energies. On 46 pairs, changes were 0.73 J/m² off, against 0.84 for predicting none, but changes of substrate alone were no better than predicting none, and Fe, Co and Ni on silica came out about 1 J/m² too low. So the least change is supported only for a change of metal. A single contact angle, fitted to all pairs, does better, at 0.60. Pairs that reacted in the laboratory were left out, though some are allowed here, such as Ti on MgO. The angle was not scored, and the height and the barrier are unchecked. Three pairs that were found later, on Y₂O₃ and BaTiO₃, were missed by 0.4 to 0.6 J/m², and leave those figures nearly as they are. Only 16 of the listed crystals were compared, so the rest are unchecked, as are films of Sb, Bi and compounds.", "properties": {"work of adhesion": {"bar": "missed, with an error in a change of 0.73 J/m² where at most 0.45 was allowed, and 73% of signs right where 80% were needed", "least_change_taken_as_resolved": "0.8 J/m²"}}, "failed": {"a work of adhesion's change between two substrates": "an error in a change of 0.68 J/m², against a bar of 0.45 and 0.60 for predicting no change"}}, "caution": "Some of these results are doubtful; see the notes after them.", "work_of_adhesion_J_per_m2": 0.95, "work_to_part_J_per_m2": 0.95, "work_to_part_before_sides_relax_J_per_m2": 1.38, "work_to_part_by_PET_MAD_J_per_m2": 0.57, "contact_angle_degrees": 119, "metal_surface_energy_J_per_m2": 1.85, "ceramic_surface_energy_mean_of_both_faces_J_per_m2": 1.63, "first_layer_above_highest_ceramic_atom_angstrom": 2.41, "first_layer_to_nearest_ceramic_atom": {"Cu–O": {"least_angstrom": 2.02, "mean_angstrom": 2.93}, "Cu–Th": {"least_angstrom": 2.91, "mean_angstrom": 3.31}}, "in_the_top_angstrom_of_a_cell_of_the_bare_face": "2 O and 1 Th", "area_angstrom2": 88.3, "film_principal_strains": [0.0302, -0.0245], "angle_as_laid_between_film_shortest_in_plane_bond_and_face_shortest_repeat_degrees": 15.8, "k_mesh": [4, 2, 1], "electron_barrier_with_HSE06_edges_eV": 3.21, "ceramic_HSE06_gap_on_its_mesh_eV": 6.26, "barrier_range_over_the_middle_atoms_eV": 0.28, "barrier_definition": "The bulk's HSE06 conduction edge, lined up on the electrostatic potential at the slab's middle atoms, less the slab's r²SCAN+rVV10 Fermi level. The range is the span of those atoms' line-ups. That span is between single sites of a thin, relaxed slab, and isn't the mean's error. In 173 test designs the innermost atoms alone moved the mean by at most about 0.25 eV.", "bulk_HSE06_and_r2SCAN_edges_seconds_on_16_CPUs": 8, "structure_relaxed_by_PET_MAD": {"cell_angstrom": [[3.951, 5.587, 0.0], [-11.852, 5.587, 0.0], [0.0, 0.0, 27.625]], "elements": ["O", "O", "O", "O", "Th", "Th", "Th", "Th", "O", "O", "O", "O", "O", "O", "O", "O", "Th", "Th", "Th", "Th", "O", "O", "O", "O", "O", "O", "O", "O", "Th", "Th", "Th", "Th", "O", "O", "O", "O", "O", "O", "O", "O", "Th", "Th", "Th", "Th", "O", "O", "O", "O", "O", "O", "O", "O", "Th", "Th", "Th", "Th", "O", "O", "O", "O", "Cu", "Cu", "Cu", "Cu", "Cu", "Cu", "Cu", "Cu", "Cu", "Cu", "Cu", "Cu", "Cu", "Cu", "Cu", "Cu", "Cu", "Cu", "Cu", "Cu", "Cu", "Cu", "Cu", "Cu", "Cu", "Cu", "Cu", "Cu", "Cu", "Cu", "Cu", "Cu", "Cu", "Cu", "Cu", "Cu", "Cu", "Cu", "Cu", "Cu", "Cu", "Cu", "Cu", "Cu", "Cu", "Cu", "Cu", "Cu", "Cu", "Cu", "Cu", "Cu", "Cu", "Cu", "Cu", "Cu", "Cu", "Cu", "Cu", "Cu", "Cu", "Cu", "Cu", "Cu"], "positions_angstrom": [[-5.926, 9.859, 5.5], [-5.926, 4.272, 5.5], [1.975, 4.272, 5.5], [-1.975, 4.272, 5.5], [-7.9, 5.588, 5.588], [-3.95, 5.588, 5.588], [-11.851, 5.588, 5.588], [0.001, 5.588, 5.588], [-5.926, 6.902, 5.5], [-1.975, 6.902, 5.5], [-9.876, 6.902, 5.5], [-1.975, 1.316, 5.5], [-7.901, 6.968, 7.403], [-3.95, 6.968, 7.403], [0.0, 1.381, 7.403], [0.0, 6.968, 7.403], [-5.925, 8.381, 7.338], [-5.925, 2.794, 7.338], [-9.876, 8.381, 7.338], [-1.975, 2.794, 7.338], [-7.901, 9.793, 7.403], [-7.901, 4.206, 7.403], [0.0, 4.206, 7.403], [-3.95, 4.206, 7.403], [-5.926, 9.777, 9.384], [-5.926, 4.19, 9.384], [1.975, 4.19, 9.384], [-1.975, 4.19, 9.384], [-7.901, 5.587, 9.384], [-3.95, 5.587, 9.384], [0.0, 0.0, 9.384], [0.0, 5.587, 9.384], [-5.926, 6.984, 9.384], [-1.975, 6.984, 9.384], [-9.876, 6.984, 9.384], [-1.975, 1.397, 9.384], [-7.896, 6.98, 11.34], [-3.917, 6.975, 11.382], [-0.002, 1.393, 11.335], [-0.029, 6.978, 11.371], [-5.927, 8.37, 11.442], [-5.912, 2.812, 11.458], [-9.886, 8.363, 11.462], [-1.967, 2.8, 11.436], [-7.914, 9.791, 11.4], [-7.927, 4.204, 11.358], [0.049, 4.208, 11.364], [-3.954, 4.202, 11.331], [-5.91, 9.721, 13.399], [-5.91, 4.299, 13.195], [1.936, 4.18, 13.467], [-1.979, 4.334, 13.178], [-7.878, 5.581, 13.228], [-3.961, 5.597, 13.239], [-11.847, 5.58, 13.255], [0.003, 5.604, 13.252], [-5.94, 6.915, 13.236], [-1.94, 7.024, 13.46], [-9.891, 6.821, 13.178], [-1.946, 1.284, 13.223], [-4.227, 6.921, 16.059], [-0.986, 10.0, 16.0], [-1.769, 7.492, 15.486], [-5.872, 8.698, 15.219], [-6.621, 6.214, 16.032], [-3.42, 9.312, 16.002], [-8.325, 7.929, 15.978], [-5.14, 11.06, 16.065], [-10.066, 9.638, 15.576], [-6.887, 12.775, 15.978], [-7.587, 10.332, 16.102], [-11.83, 11.404, 16.133], [-12.557, 8.957, 15.976], [-9.368, 12.108, 15.965], [-14.324, 10.679, 16.026], [-11.125, 13.825, 15.939], [-3.103, 7.861, 18.0], [-3.899, 5.404, 18.037], [-0.713, 8.502, 17.939], [-4.898, 9.558, 17.985], [-5.607, 7.182, 18.051], [-2.412, 10.305, 18.041], [-7.318, 8.891, 18.026], [-8.08, 6.472, 18.049], [-9.116, 10.62, 17.977], [-9.797, 8.234, 17.967], [-6.587, 11.365, 18.074], [-10.776, 12.42, 18.06], [-11.523, 9.926, 18.016], [-8.322, 13.086, 18.012], [-13.287, 11.698, 18.04], [-14.014, 9.24, 18.022], [-2.105, 8.859, 20.069], [-2.846, 6.415, 20.069], [-3.587, 3.97, 20.069], [-3.834, 10.605, 20.069], [-4.574, 8.161, 20.069], [-5.315, 5.716, 20.069], [-6.303, 9.906, 20.069], [-7.044, 7.462, 20.069], [-8.031, 11.652, 20.069], [-8.772, 9.208, 20.069], [-9.512, 6.764, 20.069], [-9.76, 13.398, 20.069], [-10.5, 10.954, 20.069], [-11.241, 8.51, 20.069], [-12.228, 12.7, 20.069], [-12.969, 10.256, 20.069], [-4.245, 6.764, 22.125], [-1.035, 9.906, 22.125], [-1.776, 7.462, 22.125], [-5.974, 8.51, 22.125], [-6.714, 6.066, 22.125], [-3.504, 9.208, 22.125], [-8.443, 7.811, 22.125], [-5.233, 10.954, 22.125], [-10.171, 9.557, 22.125], [-6.961, 12.7, 22.125], [-7.702, 10.256, 22.125], [-11.899, 11.303, 22.125], [-12.64, 8.859, 22.125], [-9.43, 12.002, 22.125], [-14.368, 10.605, 22.125], [-11.159, 13.747, 22.125]]}, "structure_relaxed_by_DFT": {"cell_angstrom": [[3.951, 5.587, 0.0], [-11.852, 5.587, 0.0], [0.0, 0.0, 27.625]], "elements": ["O", "O", "O", "O", "Th", "Th", "Th", "Th", "O", "O", "O", "O", "O", "O", "O", "O", "Th", "Th", "Th", "Th", "O", "O", "O", "O", "O", "O", "O", "O", "Th", "Th", "Th", "Th", "O", "O", "O", "O", "O", "O", "O", "O", "Th", "Th", "Th", "Th", "O", "O", "O", "O", "O", "O", "O", "O", "Th", "Th", "Th", "Th", "O", "O", "O", "O", "Cu", "Cu", "Cu", "Cu", "Cu", "Cu", "Cu", "Cu", "Cu", "Cu", "Cu", "Cu", "Cu", "Cu", "Cu", "Cu", "Cu", "Cu", "Cu", "Cu", "Cu", "Cu", "Cu", "Cu", "Cu", "Cu", "Cu", "Cu", "Cu", "Cu", "Cu", "Cu", "Cu", "Cu", "Cu", "Cu", "Cu", "Cu", "Cu", "Cu", "Cu", "Cu", "Cu", "Cu", "Cu", "Cu", "Cu", "Cu", "Cu", "Cu", "Cu", "Cu", "Cu", "Cu", "Cu", "Cu", "Cu", "Cu", "Cu", "Cu", "Cu", "Cu", "Cu", "Cu"], "positions_angstrom": [[-5.926, 9.859, 5.5], [-5.926, 4.272, 5.5], [1.975, 4.272, 5.5], [-1.975, 4.272, 5.5], [-7.9, 5.588, 5.588], [-3.95, 5.588, 5.588], [-11.851, 5.588, 5.588], [0.001, 5.588, 5.588], [-5.926, 6.902, 5.5], [-1.975, 6.902, 5.5], [-9.876, 6.902, 5.5], [-1.975, 1.316, 5.5], [-7.901, 6.968, 7.403], [-3.95, 6.968, 7.403], [0.0, 1.381, 7.403], [0.0, 6.968, 7.403], [-5.925, 8.381, 7.338], [-5.925, 2.794, 7.338], [-9.876, 8.381, 7.338], [-1.975, 2.794, 7.338], [-7.901, 9.793, 7.403], [-7.901, 4.206, 7.403], [0.0, 4.206, 7.403], [-3.95, 4.206, 7.403], [-5.926, 9.777, 9.384], [-5.926, 4.19, 9.384], [1.975, 4.19, 9.384], [-1.975, 4.19, 9.384], [-7.901, 5.587, 9.384], [-3.95, 5.587, 9.384], [0.0, 0.0, 9.384], [0.0, 5.587, 9.384], [-5.926, 6.984, 9.384], [-1.975, 6.984, 9.384], [-9.876, 6.984, 9.384], [-1.975, 1.397, 9.384], [-7.867, 6.987, 11.352], [-3.938, 6.988, 11.389], [0.002, 1.402, 11.334], [-0.04, 6.989, 11.367], [-5.924, 8.387, 11.38], [-5.916, 2.823, 11.408], [-9.884, 8.367, 11.412], [-1.973, 2.803, 11.399], [-7.914, 9.786, 11.389], [-7.934, 4.203, 11.353], [0.047, 4.2, 11.371], [-3.95, 4.199, 11.336], [-5.913, 9.777, 13.352], [-5.916, 4.35, 13.18], [1.949, 4.199, 13.469], [-1.984, 4.333, 13.199], [-7.895, 5.603, 13.21], [-3.942, 5.595, 13.219], [-11.861, 5.606, 13.218], [0.003, 5.602, 13.227], [-5.938, 7.014, 13.365], [-1.941, 7.03, 13.461], [-9.883, 6.86, 13.194], [-1.957, 1.3, 13.211], [-4.23, 6.864, 16.058], [-0.99, 9.926, 15.989], [-1.761, 7.442, 15.486], [-5.903, 8.504, 14.92], [-6.622, 6.146, 16.035], [-3.439, 9.232, 15.978], [-8.327, 7.851, 15.969], [-5.146, 10.96, 16.056], [-10.043, 9.595, 15.55], [-6.87, 12.714, 15.955], [-7.548, 10.217, 16.074], [-11.815, 11.348, 16.136], [-12.536, 8.909, 15.966], [-9.337, 12.057, 15.968], [-14.324, 10.615, 16.007], [-11.109, 13.761, 15.94], [-3.113, 7.805, 17.98], [-3.909, 5.347, 18.011], [-0.714, 8.448, 17.929], [-4.906, 9.495, 17.981], [-5.623, 7.119, 18.034], [-2.422, 10.243, 18.012], [-7.332, 8.827, 18.018], [-8.097, 6.411, 18.025], [-9.106, 10.564, 17.945], [-9.81, 8.179, 17.94], [-6.601, 11.301, 18.04], [-10.773, 12.363, 18.038], [-11.524, 9.878, 18.0], [-8.32, 13.04, 17.994], [-13.297, 11.644, 18.008], [-14.016, 9.188, 17.998], [-2.13, 8.813, 20.035], [-2.871, 6.368, 20.035], [-3.612, 3.924, 20.035], [-3.859, 10.558, 20.035], [-4.599, 8.114, 20.035], [-5.34, 5.67, 20.035], [-6.328, 9.86, 20.035], [-7.068, 7.416, 20.035], [-8.056, 11.606, 20.035], [-8.797, 9.162, 20.035], [-9.538, 6.718, 20.035], [-9.784, 13.352, 20.035], [-10.525, 10.908, 20.035], [-11.266, 8.463, 20.035], [-12.254, 12.654, 20.035], [-12.994, 10.209, 20.035], [-4.27, 6.718, 22.091], [-1.06, 9.86, 22.091], [-1.801, 7.416, 22.091], [-5.998, 8.463, 22.091], [-6.739, 6.019, 22.091], [-3.53, 9.162, 22.091], [-8.468, 7.765, 22.091], [-5.258, 10.908, 22.091], [-10.196, 9.511, 22.091], [-6.986, 12.654, 22.091], [-7.727, 10.209, 22.091], [-11.924, 11.257, 22.091], [-12.665, 8.813, 22.091], [-9.455, 11.955, 22.091], [-14.393, 10.558, 22.091], [-11.184, 13.701, 22.091]]}, "notes_on_the_results": {"known_limit": "Some atoms of the film's first layer have been pulled away from its other layers, to over 1.3 times their distance as laid. Parting the film just behind that layer wasn't calculated."}, "run_times": ["search of a film's placings with PET-MAD (124 atoms): 142 s on 16 vCPUs (AMD EPYC).", "r²SCAN+rVV10 relaxation of a slab, 5 runs (60 to 124 atoms): 40 to 1,879 s each on 16 vCPUs (AMD EPYC, Intel Xeon).", "r²SCAN+rVV10 levels of a slab (124 atoms): 221 s on 16 vCPUs (Intel Xeon)."]}